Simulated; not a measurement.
{"formula": "Rb2Pd3ZrS6", "space_group": "Fmmm", "property": "band gap", "method": {"name": "HSE06, without phonons or spin–orbit coupling, but for the values that name the coupling", "program": "dft", "known_error": "In our tests on nine compounds of Pd, Pt or Ir without moments, none an oxide, fluoride or chloride, HSE06 missed the measured gap by 0.3 eV on average, either way."}, "notes": ["HSE06's band edges were sought on its k-mesh, at points where the ground state's bands lie at or near their edges, and where its own levels pointed to a narrower gap. So a place that symmetry doesn't fix is usually taken from those bands, and is only rough.", "Coordinates of k are in the reciprocal axes of the conventional cell."], "structure": {"cell": {"a": 9.7, "b": 14.532, "c": 16.763}, "sites": [["Rb", "8f", 0.25, 0.25, 0.25], ["Rb", "8h", 0, 0.1965, 0], ["Pd", "8g", 0.33, 0, 0], ["Pd", "16n", 0.1645, 0, 0.1613], ["Zr", "8i", 0, 0, 0.3328], ["S", "16m", 0, 0.1059, 0.2074], ["S", "32p", 0.1822, 0.1072, 0.396]], "relaxed_in": "r²SCAN", "starting_structure": "a guess, made by putting other elements into another crystal's structure, and relaxing or resizing it with learned potentials"}, "values": {"band_gap_eV": 2.19, "gap_type": "indirect", "valence_top_at": "near k = (0.67, 0, 0)", "conduction_bottom_at": "zone-boundary point k = (0, 1, 1)", "least_direct_gap_eV": 2.3, "least_direct_gap_at": "near k = (0.86, 0, 0)", "band_gap_with_spin_orbit_eV": 2.19}, "ground_state": {"method": "r²SCAN", "program": "dft", "energy_above_hull_meV_per_atom": 0, "band_gap_eV": 1.42, "magnetic_order": "none"}, "notes_on_the_results": {"notes": ["At their nearest, the two edges' k-points lie 0.22 Å⁻¹ apart.", "Spin–orbit coupling doesn't change the gap in r²SCAN on this structure, and so is taken not to change HSE06's."]}, "run_times": {"this_property": ["HSE06 single point with band energies (24 atoms, 3×3×3 k-mesh, bands at 8 k-points): 57 s on 32 vCPUs (Intel Xeon).", "r²SCAN+SOC single point with band energies (24 atoms, 16 k-points, with a search for the band edges over many further k-points): 30 s on 16 vCPUs (Intel Xeon).", "Together these used 38 vCPU-minutes.", "Of these, the runs added for a study of the band edges with spin–orbit coupling (methods run: r²SCAN+SOC) used 8.0 vCPU-minutes.", "A calculation may also rest on runs that weren't added for it."]}}